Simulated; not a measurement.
{"formula": "Sc2Pt2Bi", "space_group": "P4/mbm", "property": "orbital make-up of the electronic states", "method": {"name": "r²SCAN, with Löwdin's projections of the states", "program": "our DFT code", "known_error": "In our tests on 61 crystals, our DFT code and VASP agreed within 0.05 eV on a centre and 1 point on a share nine times in ten, but another choice of orbitals often changes a share by 10 to 60% of itself, and typically moves a centre by 0.1 eV, or by 0.3 for an early metal's d and 0.7 for a metal's p."}, "notes": ["Our DFT code projects the states on free atoms' orbitals, made orthogonal by Löwdin's method, and our own script averages over energy, so counts and shares are approximate.", "A shell's centre is the mean energy of the middle 80% of its filled states, over all its element's atoms, and its marks are the means around their 10% and 90% points. Its count includes its share of the bonds, so a formally empty shell has one too.", "Energies are from the Fermi level, and states are counted down to −12 eV, or −17 for Sc 3d, Bi 6s and Bi 6p. A shell may have gaps between its marks, so its centre is a mean and needn't be a level. Weight in a distant band can pull a mark far out, and the centre too.", "Densities of states are of both spins, and are converged to about 5%, except beside narrow peaks and in dips. Those at the Fermi level are averaged over about 0.1 eV, so beside a steep edge they take in its tail.", "The rest of the states lies in shells that aren't named, such as most elements' outer s, or in no orbital, as between the atoms. Most metals' empty p shells aren't projected on, so their neighbours' counts and shares take in part of that weight.", "The d shell of Sc is wide enough to take in part of the neighbours' states, so its weight in the filled states and at the Fermi level can be too high.", "These states are calculated without spin–orbit coupling, which would split Bi 6p and Pt 5d."], "structure": {"cell": {"a": 7.747, "c": 3.308}, "sites": [["Sc", "4g", 0.1608, 0.6608, 0], ["Pt", "4h", 0.3708, 0.8708, 0.5], ["Bi", "2b", 0, 0, 0.5]], "relaxed_in": "r²SCAN", "starting_structure": "a calculated one from the Alexandria database"}, "values": {"filled_shells": {"Sc 3d": {"electrons_per_atom": 1.8, "centre_eV": -2.72, "lower_mark_eV": -5.3, "upper_mark_eV": -0.4}, "Pt 5d": {"electrons_per_atom": 9.0, "centre_eV": -3.55, "lower_mark_eV": -4.8, "upper_mark_eV": -2.1}, "Bi 6s": {"electrons_per_atom": 1.8, "centre_eV": -11.39, "lower_mark_eV": -12.6, "upper_mark_eV": -5.2}, "Bi 6p": {"electrons_per_atom": 3.5, "centre_eV": -3.57, "lower_mark_eV": -6.0, "upper_mark_eV": -0.9}}, "states_at_the_fermi_level_per_eV_per_atom": 0.46, "mean_states_per_eV_per_atom_in_ranges_from_the_fermi_level": {"−1.5 to 0 eV": 0.49, "−0.3 to 0 eV": 0.46, "0 to 0.3 eV": 0.38, "0 to 1.5 eV": 0.56}, "shares_at_the_fermi_level_percent": {"Sc 3d": 47, "Bi 6p": 15, "Pt 5d": 12, "Bi 6s": 2, "the rest": 24}, "states_at_the_fermi_level_per_eV_per_atom_of_its_element": {"Sc 3d": 0.54, "Pt 5d": 0.14, "Bi 6s": 0.056, "Bi 6p": 0.33}}, "ground_state": {"method": "r²SCAN", "program": "our DFT code", "energy_above_hull_meV_per_atom": 94, "magnetic_order": "none"}, "notes_on_the_results": {"notes": ["Within 1.5 eV of the Fermi level the density of states, per eV and atom and averaged over about 0.1 eV, is highest (1.20) at the upper end of that range. Within 1.5 eV of the Fermi level it is lowest (0.33) at −0.80 eV."]}, "run_times": {"this_property": ["Our DFT code, r²SCAN single point with density of states (10 atoms, 275 k-points, 1,620-point k-mesh for the density of states): 19 s on 16 vCPUs (AMD EPYC)."]}}